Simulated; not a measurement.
{"subject": "InAlP₂ with Si on 3.12% of the P sites (6.8×10²⁰ cm⁻³)", "series": ["Dopants on 3.12% of the P sites of InAlP₂ (6.8×10²⁰ cm⁻³)", "Si on P in InAlP₂"], "host": {"name": "InAlP₂", "space_group": "P-4m2", "conventional_vectors_ang": {"a": [0.0, -4.016, 0.0], "b": [4.016, 0.0, 0.0], "c": [0.0, 0.0, 5.694]}, "about": "Its lattice was relaxed beforehand in our DFT code, with r²SCAN. It's an ordered model of an alloy whose real crystals are usually disordered.", "conduction_edge_at": "M", "valence_edge_at": "Γ"}, "cell": {"about": "One neutral dopant in a periodic cell with the undoped lattice, so the dopants form an ordered array, all of them substitutional, with no pairs, clusters or compensating defects. It doesn't show whether so much can be dissolved, or how much of it would be active in a real sample. In particular, one neutral dopant can't form a negative DX centre by taking another's electron.", "formula": "In16Al16P31Si", "nearest_dopants_apart_ang": 11.4, "vectors_ang": [[0.0, 0.0, -11.388], [8.033, 8.033, 5.694], [8.033, -8.033, -5.694]]}, "structure": {"method": "r²SCAN in VASP 6.6.1 (our patched build), on a k-mesh of 3×3×3, through Γ, with our own optimiser. PBEsol first relaxed 6 starts with no symmetry in a cell of 64 atoms: the dopant on its site, with its neighbours moved out or in, with a bond broken in either of two ways, and shaken. r²SCAN then relaxed the lowest few there, each with the symmetry that it nearly had, and the best once more with no symmetry and a bond stretched. A form with less symmetry is taken only if it's lower by about 0.03 eV. In r²SCAN, a dopant whose valence differs from the replaced atom's began with a moment, and unless one is given lost it, or was lower without it. A hybrid's own relaxation, which wasn't run, might trap a carrier that this leaves free.", "site": "P site, beside 2 Al and 2 In", "point_group": "mm2", "keeps_the_site's_symmetry": true, "dopant's_move_ang": 0.09, "bonds_ang": ["Al 2.422", "Al 2.422", "In 2.603", "In 2.603"], "moment_bohr_magnetons": 0.96, "the_replaced_atom's_bonds_ang": ["Al 2.389", "Al 2.389", "In 2.538", "In 2.538"], "atoms_near_the_dopant_ang": ["Si 0.000 0.000 0.000", "Al 2.082 0.000 1.238", "Al -2.082 0.000 1.238", "In 0.000 -1.946 -1.729", "In 0.000 1.946 -1.729", "P 2.034 -2.014 2.531", "P -2.034 -2.014 2.531", "P -2.034 2.013 2.531", "P 2.034 2.013 2.531", "P 0.000 3.952 -0.095", "P 0.000 -3.952 -0.095", "P 4.062 0.000 -0.091", "P -4.062 0.000 -0.091"]}, "lattice_strain": {"method": "r²SCAN in VASP 6.6.1 (our patched build): the doped cell's stress, less the undoped cell's and corrected for the plane waves' cutoff and the forces left on its atoms, over the host's stiffness. This is the strain that would free the cell, to first order, averaged over the dopant's orientations. It includes the free carriers' own effect. The bands below are at the undoped lattice, and the gap's further change is the undoped host's under this strain, in r²SCAN.", "known_error": "Against measured lattices, for 17 dopants in Si, Ge, diamond, GaAs, GaSb and two oxides, the median error in the strain over the dopants' density was 0.25 Å³, or 9%, with every sign right, which passed our check. In those oxides, Nb's in SrTiO₃ was 1% too large, and Sn's in In₂O₃ 37% too small. It has no layered host.", "mean_linear_strain_percent": 0.127, "by_axis_percent": {"across c": -0.042, "along c": 0.465}, "linear_strain_over_the_dopants'_density_ang3": 1.87, "gap's_further_change_eV": -0.011}, "bands": {"method": "Each method is a self-consistent run in VASP 6.6.1 (our patched build) on the structure above, with a Gaussian smearing of 0.08 eV and no spin–orbit coupling. Our own script unfolds its orbitals by projecting them on the host's Bloch states. A doped cell's band edge is where most of the weight of the host's edge state has gone, so the dopant's own states may lie in the gap beyond it. Where the dopant splits degenerate states, an edge or valley is the mean of those that fold onto one k-point of the cell. Changes are from the same cell with no dopant, and an edge's own shift is against the mean potential at the cores of the host's atoms beyond the dopant's neighbours. A share on an atom is that of the weight within all the atoms' spheres. Carriers count as free where over half of their orbital (or 35%, if that gives a whole number of them) lies on the host's few states nearest the edge, or nearly all on its nearest dozen, and the edge itself holds some. Two filled orbitals that share one such state evenly count as one. The plane waves reach 330 eV, with the PAW files Al_GW, In_d_GW, P_GW and Si_GW. Levels are from the doped cell's valence edge, and their ranges are over the k-points that were run. The dopant's own are the states with over a quarter of their weight on it, within the energies that were looked at. For these levels, an edge that isn't well defined is taken as the undoped cell's, aligned by the potential at the cores, or, in a cell with no free carriers or partly filled band, as its lowest empty level, if that is higher.", "known_error": "Which of a dopant's carriers are bound, and its own levels, weren't checked against measurements, and one dopant in a cell can't be a mixture of charge states. Mo on 6.25% of In₂O₃'s In sites has no free electrons here in HSE06, though measured Mo-doped films have 2 to 5×10²⁰ cm⁻³. In our tests on F in ZnO and Al in Si, a cutoff of 620 eV with finer grids moved the meta-GGAs' change of gap, Fermi level and mass by at most 1%. For Al in 54 atoms of Si, a finer k-mesh moved HSE06's by 3%, 1% and under 1%. The array's shape matters. For 147 dopants in two shapes of cell, scaled to one concentration, r²SCAN's change of gap differed by a median of 0.012 eV (28% of it), and for one in ten by over 0.04 eV, or more than its own size. ", "HSE06, a screened hybrid": {"k_mesh": "2×2×2, shifted off Γ", "spin": "It was started with a moment, and the array's moments are all parallel. An edge's level is the two spins' mean.", "outcome": "It gives no free carriers.", "moment_bohr_magnetons": {"cell": 1.0, "in_the_dopant's_sphere": 0.14, "in_its_neighbours'": 0.12}, "undoped_gap_eV": 2.267, "conduction_edge": {"shift_eV": 0.014, "weight_kept_percent": 99, "on_the_dopant_percent": 0.7, "minority_spin_over_majority_eV": 0.013}, "valence_edge": {"note": "It isn't well defined, since the dopant spreads its weight over levels that lie well apart.", "split_in_the_minority_spin_between": [{"shift_eV": -0.221, "weight_percent": 28}, {"shift_eV": 0.096, "weight_percent": 47}, {"shift_eV": 0.732, "weight_percent": 21}]}, "gap_between_the_cell's_filled_and_empty_bands_at_the_k_points_run_eV": 0.347, "next_valleys": [{"band": "conduction", "at": "0.21 of the way from Γ to Z", "from_the_edge_when_undoped_eV": 0.135, "change_eV": 0.007}, {"band": "conduction", "at": "R", "from_the_edge_when_undoped_eV": 0.323, "change_eV": 0.004}], "impurity_bands_in_the_gap": [{"spin": "minority", "range_at_its_few_k_points_eV": [0.44, 0.8], "on_the_dopant_percent": 20, "on_its_neighbours_percent": 28, "can_hold_electrons": 1}], "energies_looked_at_eV": [-0.9, 4.9], "notes": ["Its k-mesh is too coarse to give a wide band's mean level or filling, and may part one such band into several entries."]}, "r²SCAN, a meta-GGA": {"k_mesh": "5×5×5, through Γ", "spin": "It was started with a moment, and the array's moments are all parallel. An edge's level is the two spins' mean.", "outcome": "The dopant mixes so strongly with the host's valence band that its holes are neither clearly free nor clearly bound, so they are given no number, Fermi level or mass.", "moment_bohr_magnetons": {"cell": 0.96, "in_the_dopant's_sphere": 0.13, "in_its_neighbours'": 0.1}, "undoped_gap_eV": 1.919, "conduction_edge": {"shift_eV": 0.02, "weight_kept_percent": 99, "on_the_dopant_percent": 0.7, "minority_spin_over_majority_eV": 0.013}, "valence_edge": {"note": "It isn't well defined, since the dopant spreads its weight over levels that lie well apart.", "split_in_the_minority_spin_between": [{"shift_eV": -0.254, "weight_percent": 22}, {"shift_eV": 0.101, "weight_percent": 46}, {"shift_eV": 0.437, "weight_percent": 27}]}, "gap_between_the_cell's_filled_and_empty_bands_at_the_k_points_run_eV": 0.045, "next_valleys": [{"band": "conduction", "at": "0.21 of the way from Γ to Z", "from_the_edge_when_undoped_eV": 0.133, "change_eV": 0.005}, {"band": "conduction", "at": "R", "from_the_edge_when_undoped_eV": 0.264, "change_eV": 0.004}], "impurity_bands_in_the_gap": [{"spin": "minority", "mean_eV": 0.3, "range_eV": [0.15, 0.48], "filled_percent": 3, "on_the_dopant_percent": 18, "on_its_neighbours_percent": 27, "can_hold_electrons": 1}], "energies_looked_at_eV": [-1.1, 4.4]}, "TASK, a meta-GGA made for band gaps": {"k_mesh": "5×5×5, through Γ", "spin": "It was started with a moment, and the array's moments are all parallel. An edge's level is the two spins' mean.", "outcome": "The dopant mixes so strongly with the host's valence band that its holes are neither clearly free nor clearly bound, so they are given no number, Fermi level or mass.", "moment_bohr_magnetons": {"cell": 0.99, "in_the_dopant's_sphere": 0.15, "in_its_neighbours'": 0.1}, "undoped_gap_eV": 2.309, "conduction_edge": {"shift_eV": 0.004, "weight_kept_percent": 99, "on_the_dopant_percent": 1.2, "minority_spin_over_majority_eV": 0.03}, "valence_edge": {"note": "It isn't well defined, since the dopant spreads its weight over levels that lie well apart.", "split_in_the_minority_spin_between": [{"shift_eV": -0.262, "weight_percent": 23}, {"shift_eV": 0.123, "weight_percent": 46}, {"shift_eV": 0.488, "weight_percent": 26}]}, "gap_between_the_cell's_filled_and_empty_bands_at_the_k_points_run_eV": 0.106, "next_valleys": [{"band": "conduction", "at": "0.21 of the way from Γ to Z", "from_the_edge_when_undoped_eV": 0.373, "change_eV": 0.012}, {"band": "conduction", "at": "R", "from_the_edge_when_undoped_eV": 0.367, "change_eV": 0.022}], "impurity_bands_in_the_gap": [{"spin": "minority", "mean_eV": 0.36, "range_eV": [0.23, 0.53], "filled_percent": 1, "on_the_dopant_percent": 19, "on_its_neighbours_percent": 26, "can_hold_electrons": 1}], "energies_looked_at_eV": [-1.0, 5.1], "notes": ["This method puts another state lowest at the conduction edge's k-point than the others do, so its edge and its change of gap are that state's."]}, "LAK, a meta-GGA made for gaps and bonding": {"k_mesh": "5×5×5, through Γ", "spin": "It was started with a moment, and the array's moments are all parallel. An edge's level is the two spins' mean.", "outcome": "It gives no free carriers.", "moment_bohr_magnetons": {"cell": 1.0, "in_the_dopant's_sphere": 0.15, "in_its_neighbours'": 0.14}, "undoped_gap_eV": 2.322, "conduction_edge": {"shift_eV": 0.016, "weight_kept_percent": 99, "on_the_dopant_percent": 0.8, "minority_spin_over_majority_eV": 0.014}, "valence_edge": {"note": "It isn't well defined, since the dopant spreads its weight over levels that lie well apart.", "split_in_the_minority_spin_between": [{"shift_eV": -0.205, "weight_percent": 28}, {"shift_eV": 0.096, "weight_percent": 46}, {"shift_eV": 0.595, "weight_percent": 21}]}, "gap_between_the_cell's_filled_and_empty_bands_at_the_k_points_run_eV": 0.276, "next_valleys": [{"band": "conduction", "at": "0.21 of the way from Γ to Z", "from_the_edge_when_undoped_eV": 0.137, "change_eV": -0.001}, {"band": "conduction", "at": "R", "from_the_edge_when_undoped_eV": 0.323, "change_eV": 0.0}], "impurity_bands_in_the_gap": [{"spin": "minority", "mean_eV": 0.49, "range_eV": [0.37, 0.65], "filled_percent": 0, "on_the_dopant_percent": 21, "on_its_neighbours_percent": 29, "can_hold_electrons": 1}], "energies_looked_at_eV": [-0.9, 4.7]}, "agreement": "The methods that give one agree on the number of free carriers."}, "run_times": ["PBEsol relaxation of a doped cell in VASP, 6 runs (64 atoms): 213 to 447 s each on 8 vCPUs (AMD EPYC).", "r²SCAN relaxation of a doped cell in VASP, 2 runs (64 atoms): 1,457 to 2,489 s each on 32 vCPUs (AMD EPYC, Intel Xeon).", "r²SCAN stress of the doped cell in VASP (64 atoms): 3,025 s on 32 vCPUs (Intel Xeon).", "r²SCAN stress of the undoped cell in VASP (64 atoms): 1,398 s on 32 vCPUs (AMD EPYC).", "r²SCAN bands of the doped cell in VASP (64 atoms): 1,918 s on 32 vCPUs (AMD EPYC).", "r²SCAN bands of the undoped cell in VASP (64 atoms): 1,071 s on 32 vCPUs (Intel Xeon).", "TASK bands of the doped cell in VASP (64 atoms): 5,361 s on 32 vCPUs (Intel Xeon).", "TASK bands of the undoped cell in VASP (64 atoms): 1,306 s on 32 vCPUs (AMD EPYC).", "LAK bands of the doped cell in VASP (64 atoms): 3,359 s on 32 vCPUs (AMD EPYC).", "LAK bands of the undoped cell in VASP (64 atoms): 987 s on 32 vCPUs (Intel Xeon).", "HSE06 bands of the doped cell in VASP (64 atoms): 11,153 s on 32 vCPUs (AMD EPYC).", "HSE06 bands of the undoped cell in VASP (64 atoms): 5,897 s on 32 vCPUs (AMD EPYC)."]}